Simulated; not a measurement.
{"step": "SiClF* → SiF* + Cl*", "face": "Ti₅Si₃(0001)", "about": "Part of a network of reactions for the thermal atomic layer deposition of Ti5Si3 on itself. The slab was cut from the crystal at rev-vdW-DF2's lattice (a = 7.444, c = 5.105 Å), and is 7.7 Å thick, with its lowest 53% of atoms held and Si and Ti outermost. In rev-vdW-DF2 it had the lowest surface energy of 13 endings of 3 low-index faces that aren't polar, each in its smallest cell, at chemical potentials midway between those of the film's equilibria with its two neighbouring solids. It's a magnet in rev-vdW-DF2, with up to 0.3 μB on an atom, and the learned potentials that proposed its structures take no spin. In rev-vdW-DF2's tests of this slab with Cl, CO and an adatom, a finer k-mesh than the energies' moved an energy of adsorption by up to 0.005 eV (0.2%), and more held layers by 0.08 eV (3.8%), where the percentages are of those energies' mean size. The moments lie in the slab's held underside, and the calculated crystal has none. They vary by a few μB a cell with the method and the k-mesh, at little cost in energy. r²SCAN+rVV10 would make the clean slab a stronger magnet, and 10 meV an atom lower than without spin, but that state isn't used.", "method": "Plane-wave PAW DFT in our DFT code. rev-vdW-DF2 made the structures and vibrations, from starts that learned potentials proposed, and r²SCAN+rVV10, optB88-vdW and RPBE are single points on those structures. optB88-vdW is close kin to rev-vdW-DF2, so their agreement shows little, and RPBE has no dispersion, so it binds large fragments too weakly. A star marks what is adsorbed. Each fragment is alone in its cell on a clean face, where a film that grows is crowded and rough. Energies are electronic, with no zero-point energy unless they say so. The slab is Ti54Si36, with its lowest 48 atoms held, in a cell of 1.44 nm² by 25 Å, with a dipole correction. Its k-mesh is 2×2 shifted for structures and 3×3 shifted for energies, which are extrapolated from a Gaussian smearing of 0.2 eV. Each energy had a search for lower electronic states. rev-vdW-DF2's also tested for a magnet, and the other methods have spin only where it found one. Wavenumbers are with the slab held still, so by the reduced mass the stretch of a bond to one of its atoms is too low, by up to about half where that atom is much the lighter. Reactants and products are each at their lowest found, and apart, from runs that aren't among those timed here. Atoms count as bonded within 1.22 times the sum of their covalent radii plus 0.1 Å, and hollows of different stacking aren't told apart.", "search": "The learned potential PET-MAD began 18 scans and 40 guesses with the bonds half made, and refined the lowest, which it also tried at 24 other places. Another learned potential climbed from 32 copies of the lowest tops. DFT tried 3 of the lowest paths, and a lower one may exist. Moves between sites and conformers are taken to be faster than the step. One calculator jumped between all these structures, which is the likely cause of any warning on its trajectory's energy.", "known_errors": ["Against 15 barriers of small molecules on Ru, Rh, Ir and NiAl, derived from measurements (three are those of functionals that match molecular beams, one of them RPBE), the mean absolute error was 0.41 eV (46% of the mean size) in rev-vdW-DF2, 0.50 (55%) in r²SCAN+rVV10, 0.35 (39%) in optB88-vdW and 0.16 (18%) in RPBE. On average rev-vdW-DF2 put the 7 from the gas 0.56 eV (77%) too low, the 5 splittings on the surface 0.29 eV (31%) too low and the 3 recombinations 0.28 eV (22%) too high. In rev-vdW-DF2, 29 differences between them of over 0.2 eV (0.87 on average) were 58% off, and 86% had the right sign. So rev-vdW-DF2 missed our pass mark (0.2 eV and 25%, with differences under 50% off and 85% right in sign). RPBE met it. Trends between faces are barely tested. No measured case had a halogen, a precursor or a large ligand, or was on Mo or a silicide.", "A random 162 steps were searched again on PET-MAD alone, about three times as hard and from another seed. In rev-vdW-DF2 its top was over 0.1 eV lower (about 14% of a typical barrier) in 24, and that much higher in 11. Only 10 of the lower ones were converged saddles that lead to the products, and those were at most 0.5 eV lower.", "As a test of the program alone, VASP made r²SCAN+rVV10 single points on the same structures for 1099 steps of smaller fragments without spin. Its barriers differed from our DFT code's by a mean 0.004 eV (0.6% of their mean size), and by at most 0.03."], "outcome": "The top is a saddle that was converged on DFT's forces, with a negative curvature along its mode. DFT relaxations from its two sides gave the structures before and after it. Those could stop at 0.05 eV/Å, so either may be a shelf and no true minimum.", "top_above_the_reactants_eV": {"rev-vdW-DF2": 0.49, "r²SCAN+rVV10": 0.53, "optB88-vdW": 0.48, "RPBE": 0.37, "range": "0.16 eV, 34% of their mean size (0.05 eV without RPBE)"}, "reaction_energy_eV": {"rev-vdW-DF2": -0.88, "r²SCAN+rVV10": -0.94, "optB88-vdW": -0.83, "RPBE": -0.82, "range": "0.12 eV, 14% of their mean size (0.11 eV without RPBE)", "signs": "agree"}, "rates": {"about": "By transition-state theory, at kT/h over the highest in free energy of the top and the two sides, with no tunnelling, diffusion or count of equivalent paths. Where two fragments meet, a constant is per site, and is to be multiplied by both coverages. The adsorbate's atoms vibrate harmonically on a rigid slab, with imaginary modes and those under 50 cm⁻¹ raised to that, which understates the entropy of what is loosely bound.", "°C": [200, 300, 400], "forward": {"rev-vdW-DF2_zero_point_change_to_the_top_eV": -0.02, "rev-vdW-DF2_prefactor_over_the_top_at_300_°C_per_s": "2.0e+13", "log10_rate_constant_per_s": {"rev-vdW-DF2": [8.2, 9.1, 9.7], "r²SCAN+rVV10": [7.7, 8.7, 9.4], "optB88-vdW": [8.3, 9.2, 9.9], "RPBE": [9.5, 10.2, 10.7], "range": [1.8, 1.5, 1.3], "range_without_RPBE": [0.6, 0.5, 0.5]}}, "backward": {"rev-vdW-DF2_zero_point_change_to_the_top_eV": -0.02, "rev-vdW-DF2_prefactor_over_the_top_at_300_°C_per_s": "1.1e+13", "log10_rate_constant_per_s": {"rev-vdW-DF2": [-1.4, 1.1, 2.9], "r²SCAN+rVV10": [-2.4, 0.3, 2.2], "optB88-vdW": [-0.8, 1.7, 3.4], "RPBE": [0.6, 2.8, 4.3], "range": [3.0, 2.5, 2.1], "range_without_RPBE": [1.6, 1.4, 1.2]}}}, "in_rev-vdW-DF2": {"apart": {"SiClF*": "F to 1 Ti; Si to 3 Ti; Cl to 1 Ti", "Cl*": "Cl to 3 Ti", "SiF*": "Si to 1 Si and 3 Ti"}, "along_the_path": {"before": {"eV_against_the_top_on_the_structures_mesh": -0.49, "parting_Si2–Cl3_Å": 2.21, "bonded": "F to 1 Ti; Si to 3 Ti; Cl to 1 Ti"}, "top": {"eV_against_the_top_on_the_structures_mesh": 0.0, "parting_Si2–Cl3_Å": 2.89, "bonded": "Si to 1 Si and 3 Ti; Cl to 1 Ti"}, "after": {"eV_against_the_top_on_the_structures_mesh": -0.04, "parting_Si2–Cl3_Å": 3.12, "bonded": "Si to 1 Si and 3 Ti; Cl to 1 Ti"}}, "at_the_top": {"bonds_to_the_slab_Å": {"Si2–Ti(s)": [2.38, 2.63, 2.78], "Si2–Si(s)": [2.74], "Cl3–Ti(s)": [2.28]}, "own_bonds_Å": {"F1–Si2": 1.62}, "bader_charge_e": -1.06, "bader_charges_e": {"F1": -0.86, "Si2": 0.37, "Cl3": -0.58}, "work_function_eV": {"clean": 4.54, "with_it": 5.04}, "d_band_centre_of_the_bonded_atoms_when_clean_eV": 0.95, "moment_of_the_cell_μB": {"clean": 2.07, "with_it": 1.53}, "largest_move_of_a_slab_atom_Å": 0.39, "wavenumbers_cm-1": "15i 74 81 98 151 178 244 291 833", "structure_Å": "F1 0.00 0.00 3.03; Si2 0.67 -0.31 1.59; Cl3 0.51 -3.07 2.43; Ti(s) 0.48 -2.69 0.18; Ti(s) -1.17 0.00 -0.27; Ti(s) 2.22 0.06 -0.18; Si(s) 0.50 1.95 0.04"}}, "doubts": ["Some of these results are doubtful; see the notes after them."], "notes_on_the_results": {"doubts": ["SiClF* has no spin in r²SCAN+rVV10, which would make the slab a stronger magnet. Its energy includes rev-vdW-DF2's change with spin less the clean slab's, of -0.01 eV.", "SiClF* had the program's warning on its electronic state: unconfirmed state.", "Cl* has no spin in r²SCAN+rVV10, which would make the slab a stronger magnet. Its energy includes rev-vdW-DF2's change with spin less the clean slab's, of -0.03 eV.", "Cl* had the program's warning on its electronic state: unconfirmed state.", "SiF* has no spin in r²SCAN+rVV10, which would make the slab a stronger magnet. Its energy includes rev-vdW-DF2's change with spin less the clean slab's, of -0.02 eV.", "SiF* had the program's warning on its electronic state: unconfirmed state.", "The top has no spin in r²SCAN+rVV10, which would make the slab a stronger magnet. Its energy includes rev-vdW-DF2's change with spin less the clean slab's, of -0.01 eV.", "The top had the program's warning on its electronic state: unconfirmed state."]}, "run_times": ["a search for a fragment's poses with the learned potential PET-MAD (93 atoms): 551 s on 16 vCPUs (Intel Xeon).", "a search for a step's saddles with the learned potential PET-MAD (93 atoms): 632 s on 16 vCPUs (Intel Xeon).", "rev-vdW-DF2 search for a saddle and its ends in our DFT code, with the learned potential PET-MAD choosing the steps, 2 runs (93 atoms): 1,993 to 4,161 s each on 16 vCPUs (AMD EPYC, Intel Xeon).", "rev-vdW-DF2 relaxation of a slab in our DFT code (90 atoms): 360 s on 16 vCPUs (AMD EPYC).", "rev-vdW-DF2 single point on a slab in our DFT code, with a search for lower electronic states, 5 runs (90 to 93 atoms): 38 to 9,352 s each on 16 vCPUs (AMD EPYC, Intel Xeon).", "r²SCAN+rVV10 single point on a slab in our DFT code, with a search for lower electronic states, 2 runs (90 to 93 atoms): 334 to 386 s each on 16 vCPUs (Intel Xeon).", "optB88-vdW single point on a slab in our DFT code, with a search for lower electronic states, 2 runs (90 to 93 atoms): 889 to 2,710 s each on 16 vCPUs (AMD EPYC).", "RPBE single point on a slab in our DFT code, with a search for lower electronic states, 2 runs (90 to 93 atoms): 1,175 to 1,765 s each on 16 vCPUs (AMD EPYC, Intel Xeon).", "searches for saddles and their ends with a learned potential, and not DFT (93 atoms): 20 s on one shared H100.", "rev-vdW-DF2 force constants of an adsorbate by finite differences in our DFT code (93 atoms): 720 s on 16 vCPUs (AMD EPYC)."]}